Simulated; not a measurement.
{"step": "PtF* + H* → Pt* + HF*", "face": "PtSi(011)", "about": "Part of a network of reactions for the thermal atomic layer deposition of PtSi on itself. The slab was cut from the crystal at rev-vdW-DF2's lattice (a = 5.657, b = 3.626, c = 5.967 Å), and is 8.2 Å thick, with its lowest 50% of atoms held and Si outermost. In rev-vdW-DF2 it had the lowest surface energy of 37 endings of 9 low-index faces that aren't polar, each in its smallest cell, at chemical potentials midway between those of the film's equilibria with its two neighbouring solids. In rev-vdW-DF2's tests of this slab with Cl, CO and an adatom, a finer k-mesh than the energies' moved an energy of adsorption by up to 0.02 eV (1.4%), and more held layers by 0.11 eV (9.7%), where the percentages are of those energies' mean size.", "method": "Plane-wave PAW DFT in our DFT code. rev-vdW-DF2 made the structures and vibrations, from starts that learned potentials proposed, and r²SCAN+rVV10, optB88-vdW and RPBE are single points on those structures. optB88-vdW is close kin to rev-vdW-DF2, so their agreement shows little, and RPBE has no dispersion, so it binds large fragments too weakly. A star marks what is adsorbed. Each fragment is alone in its cell on a clean face, where a film that grows is crowded and rough. Energies are electronic, with no zero-point energy unless they say so. The slab is Pt48Si48, with its lowest 48 atoms held, in a cell of 1.58 nm² by 25 Å, with a dipole correction. Its k-mesh is 2×2 shifted for structures and 2×2 shifted for energies, which are extrapolated from a Gaussian smearing of 0.2 eV. Each energy had a search for lower electronic states. rev-vdW-DF2's also tested for a magnet, and the other methods have spin only where it found one. Wavenumbers are with the slab held still, so by the reduced mass the stretch of a bond to one of its atoms is too low, by up to about half where that atom is much the lighter. Reactants and products are each at their lowest found, and apart, from runs that aren't among those timed here. Atoms count as bonded within 1.22 times the sum of their covalent radii plus 0.1 Å, and hollows of different stacking aren't told apart.", "search": "The learned potential PET-MAD began 18 scans and 40 guesses with the bonds half made, and refined the lowest, which it also tried at 24 other places. Another learned potential climbed from 32 copies of the lowest tops. DFT tried 4 of the lowest paths, and a lower one may exist. Moves between sites and conformers are taken to be faster than the step. One calculator jumped between all these structures, which is the likely cause of any warning on its trajectory's energy.", "known_errors": ["Against 15 barriers of small molecules on Ru, Rh, Ir and NiAl, derived from measurements (three are those of functionals that match molecular beams, one of them RPBE), the mean absolute error was 0.41 eV (46% of the mean size) in rev-vdW-DF2, 0.50 (55%) in r²SCAN+rVV10, 0.35 (39%) in optB88-vdW and 0.16 (18%) in RPBE. On average rev-vdW-DF2 put the 7 from the gas 0.56 eV (77%) too low, the 5 splittings on the surface 0.29 eV (31%) too low and the 3 recombinations 0.28 eV (22%) too high. In rev-vdW-DF2, 29 differences between them of over 0.2 eV (0.87 on average) were 58% off, and 86% had the right sign. So rev-vdW-DF2 missed our pass mark (0.2 eV and 25%, with differences under 50% off and 85% right in sign). RPBE met it. Trends between faces are barely tested. No measured case had a halogen, a precursor or a large ligand, or was on Mo or a silicide.", "In all 26 whole reactions that were checked against tabulated enthalpies (of metal halides, carbonyls and RuO₄), all four methods put the way from the gaseous precursor to the film too far uphill, by a mean 1.6 to 1.9 eV a molecule (47% to 57% of the mean size). Their spread doesn't show this error, and how it's shared among the steps is unknown.", "A random 162 steps were searched again on PET-MAD alone, about three times as hard and from another seed. In rev-vdW-DF2 its top was over 0.1 eV lower (about 14% of a typical barrier) in 24, and that much higher in 11. Only 10 of the lower ones were converged saddles that lead to the products, and those were at most 0.5 eV lower.", "As a test of the program alone, VASP made r²SCAN+rVV10 single points on the same structures for 1099 steps of smaller fragments without spin. Its barriers differed from our DFT code's by a mean 0.004 eV (0.6% of their mean size), and by at most 0.03."], "outcome": "The top is a saddle that was converged on DFT's forces, with a negative curvature along its mode. DFT relaxations from its two sides gave the structures before and after it. Those could stop at 0.05 eV/Å, so either may be a shelf and no true minimum.", "top_above_the_reactants_eV": {"rev-vdW-DF2": 1.32, "r²SCAN+rVV10": 1.55, "optB88-vdW": 1.31, "RPBE": 1.62, "range": "0.31 eV, 21% of their mean size (0.24 eV without RPBE)"}, "reaction_energy_eV": {"rev-vdW-DF2": 0.61, "r²SCAN+rVV10": 0.85, "optB88-vdW": 0.63, "RPBE": 0.89, "range": "0.28 eV, 38% of their mean size (0.24 eV without RPBE)", "signs": "agree"}, "rates": {"about": "By transition-state theory, at kT/h over the highest in free energy of the top and the two sides, with no tunnelling, diffusion or count of equivalent paths. Where two fragments meet, a constant is per site, and is to be multiplied by both coverages. The adsorbate's atoms vibrate harmonically on a rigid slab, with imaginary modes and those under 50 cm⁻¹ raised to that, which understates the entropy of what is loosely bound.", "°C": [200, 300, 400], "forward": {"rev-vdW-DF2_zero_point_change_to_the_top_eV": -0.08, "rev-vdW-DF2_prefactor_over_the_top_at_300_°C_per_s": "1.3e+12", "log10_rate_constant_per_s": {"rev-vdW-DF2": [-1.2, 1.2, 2.8], "r²SCAN+rVV10": [-3.6, -0.8, 1.1], "optB88-vdW": [-1.1, 1.2, 2.9], "RPBE": [-4.3, -1.4, 0.6], "range": [3.2, 2.6, 2.3], "range_without_RPBE": [2.5, 2.0, 1.8]}}, "backward": {"rev-vdW-DF2_zero_point_change_to_the_top_eV": -0.11, "rev-vdW-DF2_prefactor_over_the_top_at_300_°C_per_s": "1.6e+11", "log10_rate_constant_per_s": {"rev-vdW-DF2": [4.9, 5.9, 6.7], "r²SCAN+rVV10": [5.0, 6.0, 6.8], "optB88-vdW": [5.1, 6.1, 6.9], "RPBE": [4.7, 5.8, 6.5], "range": [0.4, 0.3, 0.4], "range_without_RPBE": [0.2, 0.2, 0.2]}}}, "in_rev-vdW-DF2": {"apart": {"PtF*": "Pt to 2 Pt and 2 Si", "H*": "H to 1 Si", "Pt*": "Pt to 4 Pt and 2 Si", "HF*": "no bond to the slab"}, "along_the_path": {"before": {"eV_against_the_top_on_the_structures_mesh": -0.47, "parting_Pt1–F2_Å": 1.94, "forming_F2–H3_Å": 4.36, "bonded": "Pt to 2 Pt and 2 Si; H to 1 Pt"}, "top": {"eV_against_the_top_on_the_structures_mesh": 0.0, "parting_Pt1–F2_Å": 2.08, "forming_F2–H3_Å": 1.47, "bonded": "Pt to 2 Pt and 2 Si; H to 1 Pt"}, "after": {"eV_against_the_top_on_the_structures_mesh": -0.63, "parting_Pt1–F2_Å": 2.74, "forming_F2–H3_Å": 0.95, "bonded": "Pt to 2 Pt and 2 Si"}}, "at_the_top": {"bonds_to_the_slab_Å": {"Pt1–Si(s)": [2.26, 2.33], "Pt1–Pt(s)": [2.71, 2.9], "H3–Pt(s)": [1.73]}, "own_bonds_Å": {"Pt1–F2": 2.08}, "bader_charge_e": -0.89, "bader_charges_e": {"Pt1": -0.51, "F2": -0.61, "H3": 0.23}, "work_function_eV": {"clean": 5.07, "with_it": 5.25}, "d_band_centre_of_the_bonded_atoms_when_clean_eV": -3.44, "largest_move_of_a_slab_atom_Å": 0.47, "wavenumbers_cm-1": "379i 74 87 119 133 330 561 701 959", "structure_Å": "Pt1 0.00 0.00 1.15; F2 -1.73 0.86 1.93; H3 -2.55 1.18 0.76; Pt(s) -0.53 0.85 -1.37; Pt(s) 1.52 -1.34 -0.93; Si(s) -0.64 -1.95 0.22; Si(s) 1.68 1.01 -0.12; Pt(s) -3.28 1.68 -0.73"}}, "run_times": ["a search for a fragment's poses with the learned potential PET-MAD (98 atoms): 154 s on 16 vCPUs (AMD EPYC).", "a search for a step's saddles with the learned potential PET-MAD (99 atoms): 2,686 s on 16 vCPUs (Intel Xeon).", "rev-vdW-DF2 search for a saddle and its ends in our DFT code, with the learned potential PET-MAD choosing the steps, 2 runs (99 atoms): 1,605 to 1,615 s each on 16 vCPUs (AMD EPYC).", "rev-vdW-DF2 relaxation of a slab in our DFT code (96 atoms): 43 s on 16 vCPUs (AMD EPYC).", "rev-vdW-DF2 single point on a slab in our DFT code, with a search for lower electronic states, 3 runs (96 to 99 atoms): 25 to 308 s each on 16 vCPUs (AMD EPYC).", "r²SCAN+rVV10 single point on a slab in our DFT code, with a search for lower electronic states, 2 runs (96 to 99 atoms): 137 to 163 s each on 16 vCPUs (AMD EPYC).", "optB88-vdW single point on a slab in our DFT code, with a search for lower electronic states, 2 runs (96 to 99 atoms): 42 to 172 s each on 16 vCPUs (AMD EPYC, Intel Xeon).", "RPBE single point on a slab in our DFT code, with a search for lower electronic states, 2 runs (96 to 99 atoms): 25 to 52 s each on 16 vCPUs (AMD EPYC, Intel Xeon).", "searches for saddles and their ends with a learned potential, and not DFT (99 atoms): 10 s on one shared H100.", "rev-vdW-DF2 force constants of an adsorbate by finite differences in our DFT code (99 atoms): 404 s on 16 vCPUs (AMD EPYC)."]}